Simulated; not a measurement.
{"formula": "BaCd2As2S6", "space_group": "Cmce", "property": "relaxed structure and formation energy", "method": {"name": "r²SCAN+rVV10", "program": "dft"}, "notes": ["A learned potential took the relaxation's first steps, and DFT finished it. No distortion of lower symmetry was looked for, except any that an order of spins or orbitals brings, so the crystal may be unstable against one.", "The hull is built from a list of measured and predicted phases of these elements, in the same method. Most of those were relaxed by a learned potential and then loosely by DFT, which in a few left the potential's cell as it was.", "A label such as S1 counts that element's sites, in the structure's order.", "The formation energy is relative to bcc Ba, hcp Cd, grey As and orthorhombic S₈.", "Our list of phases has no other structure of this formula, so none was compared.", "The gap in r²SCAN+rVV10 is typically 20 to 30% too narrow, by our tests."], "values": {"formation_energy_eV_per_atom": -0.878, "energy_above_hull_meV_per_atom": 0, "cohesive_energy_eV_per_atom": 3.56, "band_gap_eV": 1.82, "gap_is_direct": false, "least_direct_gap_eV": 1.87, "density_g_per_cm3": 4.38, "volume_Å3_per_atom": 24.3, "magnetic_order": "none", "dimensions_of_bonding": 3, "is_polar": false, "nearest_neighbours_Å": {"As–S": 2.25, "Cd–S": 2.57, "Ba–S": 3.26}, "neighbours": {"Ba": "8 S (4 at 3.26 and 4 at 3.38 Å) [distorted BaS₈ cube]", "Cd": "6 S (2 at 2.57, 2 at 2.66 and 2 at 2.97 Å) [CdS₆ octahedron, uneven bonds, angles 75 to 98°]", "As": "3 S (2 at 2.25 and 1 at 2.28 Å) [AsS₃ trigonal pyramid]", "S1": "1 As at 2.28 Å and 4 Cd (2 at 2.66 and 2 at 2.97 Å)", "S2": "1 As at 2.25 Å, 1 Cd at 2.57 Å (As–S–Cd 98°) and 2 Ba at 3.26 and 3.38 Å"}, "shortest_distances_of_other_pairs_Å": {"Cd–Cd": 3.94}, "lowest_mixture_of_other_formulas": [{"formula": "BaAs2S4", "space_group": "P2_1/c", "share_of_atoms": 0.636, "formation_energy_eV_per_atom": -0.904, "structure_is_by_analogy": true}, {"formula": "CdS", "space_group": "P6_3mc", "share_of_atoms": 0.364, "formation_energy_eV_per_atom": -0.786, "structure_is_from": "the Materials Project"}], "energy_above_that_mixture_meV_per_atom": -17}, "structure": {"cell": {"a": 7.97, "b": 7.888, "c": 17.008}, "sites": [["Ba", "4a", 0, 0, 0], ["Cd", "8e", 0.25, 0.246, 0.25], ["As", "8f", 0, 0.0223, 0.605], ["S", "8f", 0, 0.0237, 0.2629], ["S", "16g", 0.2175, 0.2045, 0.6014]], "relaxed_in": "r²SCAN+rVV10", "before_relaxation": {"source": "a calculated one from the Open Quantum Materials Database", "space_group": "Cmce", "cell": {"a": 8.05, "b": 8.005, "c": 17.102}, "sites": [["Ba", "4a", 0, 0, 0], ["Cd", "8e", 0.25, 0.2476, 0.25], ["As", "8f", 0, 0.0206, 0.6043], ["S", "8f", 0, 0.0268, 0.2637], ["S", "16g", 0.2172, 0.2029, 0.6011]]}}, "notes_on_the_results": {"notes": ["Through its 8 S, Ba shares edges with 4 Ba and 2 As, and corners with 8 Cd and 4 As. Through its 6 S, Cd shares edges with 4 Cd and 2 As, and corners with 4 Ba, 4 Cd (Cd–S–Cd 169°) and 2 As. Through its 3 S, As shares edges with 1 Ba and 2 Cd, and corners with 2 Ba and 2 Cd.", "No moments survive from a start with parallel spins.", "The band gap is indirect, from a point near k = (0, 0.8, 0) to the zone-boundary point k = (1, 0, 0). At their nearest, the two edges' k-points lie 0.16 Å⁻¹ apart. The least direct gap lies at the zone-boundary point k = (1, 0, 0). Here k is in the reciprocal axes of the conventional cell."], "on_the_method": {"known_error": "On compounds with a large volume per atom in our tests, it missed measured formation enthalpies by 0.06 eV per atom and volumes by 1.7% on average. Its competing phases and elements may have used any of our builds. Put on one zero, their energies agreed within 0.13 meV per atom in nine of ten, but about one magnetic run in fifty ended in another state."}}, "run_times": {"relaxation_and_ground_state": ["The learned potential PET-MAD, first guess at the structure, which DFT may not use (22 atoms): 15 s on 4 vCPUs (Intel Xeon).", "r²SCAN+rVV10 single point (22 atoms, 16 k-points, spin-polarised): 47 s on 4 vCPUs (Intel Xeon).", "r²SCAN+rVV10 single point (22 atoms, 100 k-points): 20 s on 16 vCPUs (Intel Xeon).", "r²SCAN+rVV10 relaxation (22 atoms, 16 k-points, 6 steps): 7 s on 16 vCPUs (AMD EPYC).", "r²SCAN+rVV10 single point with band energies, 2 runs (22 atoms, 16 k-points): 21 s (bands at 39 k-points) and 25 s (bands at 28 k-points) on 16 vCPUs (Intel Xeon).", "Together these used 24 vCPU-minutes."]}}